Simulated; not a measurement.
{"formula": "CsHg3Cl7", "space_group": "C2/m", "property": "Bader charges", "method": {"name": "r²SCAN+rVV10, with Bader's analysis of the density", "program": "our DFT code", "known_error": "In our tests on over 100 crystals, our DFT code's and VASP's mean charges of an element differed by 0.01 e in the median, and by about 0.3 e at most, in perchlorates, where our DFT code's match a calculation with all the electrons."}, "notes": ["Sites are numbered by element in the order of the structure's list, and are given only where an element's atoms differ by 0.05 e or more.", "A Bader charge is not an oxidation state: in a salt it's usually smaller, and in an alloy it also counts how the atoms share the space.", "Our own script averages the atoms' charges, and gives any maximum of the density on a bond between two like atoms of a non-metal or metalloid to those atoms.", "The values leave out spin–orbit coupling.", "The remaining notes are on the crystal's structure and ground state.", "The gap of a halide in r²SCAN+rVV10 is typically 25 to 35% too narrow, by our tests."], "caution": "The crystal's structure or ground state is in some doubt; see the notes after the results.", "values": {"mean_charges_e": {"Cs": 0.87, "Hg": 0.9, "Cl": -0.51}, "charges_of_unlike_sites_e": {"Cl1": -0.66, "Cl2": -0.46, "Cl3": -0.5}, "mean_basin_volumes_Å3": {"Cs": 36.2, "Hg": 22.1, "Cl": 28.9}}, "structure": {"cell": {"a": 8.708, "b": 10.61, "c": 6.606, "beta": 93.34}, "sites": [["Cs", "2a", 0, 0, 0], ["Hg", "2b", 0, 0.5, 0], ["Hg", "4h", 0, 0.2649, 0.5], ["Cl", "2c", 0, 0, 0.5], ["Cl", "4i", 0.3507, 0, 0.2828], ["Cl", "8j", 0.1686, 0.2881, 0.231]], "relaxed_in": "r²SCAN+rVV10", "starting_structure": "a calculated one from the Alexandria database"}, "ground_state": {"method": "r²SCAN+rVV10", "program": "our DFT code", "energy_above_hull_meV_per_atom": 22, "magnetic_order": "none"}, "notes_on_the_results": {"notes": ["The remaining notes are on the crystal's structure and ground state.", "The crystal's strongest bonds, judged by their lengths, formed layers before its relaxation, and now form a three-dimensional network."]}, "run_times": {"this_property": ["Our DFT code, r²SCAN+rVV10 single point with Bader charges (11 atoms, 144 k-points): 17 s on 16 vCPUs (Intel Xeon)."]}}